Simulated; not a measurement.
{"series": "Ions by the loss of X from WClX2, in the gas", "what_changes": "the ligand X", "about": "These values are gathered from the members' own records, and the series may have further members that aren't given here. A pair of members is compared in the methods that have both. The methods disagree on it if two put it in opposite orders, each by more than any stated margin, and it's otherwise too close to tell if one is within that margin. Signs are counted likewise. A percentage is null where the mean size is within the margin. Agreement between methods doesn't show that they're right.", "quantities": [{"quantity": "the threshold at 0 K of dissociative attachment, with the electron on what is lost, in eV", "methods_and_checks": ["A threshold is the least energy that an electron has to bring for the parts at rest, with no barrier or resonance calculated, and a negative one means that the step gives out energy. Single points in PySCF, in a triple-zeta basis with diffuse functions (quadruple zeta for CCSD(T)), on ωB97X-D3(BJ) structures, with a shared spin–orbit shift and, unless the value is vertical, zero-point energy. A member may never have been made. Each ion has the lowest form that any start reached. Other isomers weren't searched for, and may lie lower. Thresholds of attachment aren't checked against measurements."], "members": [{"member": "e⁻ + WH2Cl → WHCl + H⁻ (X = H)", "ωB97M-V": 2.22, "PBE0-D3(BJ)": 2.28, "r²SCAN-D4": 2.27, "B2GP-PLYP-D3(BJ)": 2.41, "CCSD(T)": 2.21}, {"member": "e⁻ + WF2Cl → WFCl + F⁻ (X = F)", "note": "The methods disagree on the spin of WFCl: the quintet is lower in PBE0-D3(BJ) and r²SCAN-D4, by up to 0.44 eV. The relaxed WFCl is taken as the triplet in every method. The methods disagree on the spin of WFCl: the singlet is lower in r²SCAN-D4, by up to 0.13 eV. The relaxed WFCl is taken as the triplet in every method.", "ωB97M-V": 2.03, "PBE0-D3(BJ)": 2.45, "r²SCAN-D4": 2.71, "B2GP-PLYP-D3(BJ)": 2.11, "CCSD(T)": 2.12}, {"member": "e⁻ + WClBr2 → WClBr + Br⁻ (X = Br)", "note": "The triplet of WClBr lies too close to its quintet to be sure of its spin.", "ωB97M-V": 0.5, "PBE0-D3(BJ)": 0.56, "r²SCAN-D4": 0.57, "B2GP-PLYP-D3(BJ)": 0.69, "CCSD(T)": 0.48}], "agreement": {"margin": 0.05, "all methods": {"on_each_member's_sign": {"agree": 3, "disagree": 0}, "on_each_pair's_order": {"agree": 2, "disagree": 1}}, "PBE0-D3(BJ) against ωB97M-V": {"on_each_member's_sign": {"agree": 3, "disagree": 0}, "on_each_pair's_order": {"agree": 2, "disagree": 1}, "mean_difference": 0.18, "mean_absolute_difference_as_percent_of_the_mean_size": 11.4, "mean_absolute_difference_in_changes_between_members_as_percent_of_their_mean_size": 20.9}, "r²SCAN-D4 against ωB97M-V": {"on_each_member's_sign": {"agree": 3, "disagree": 0}, "on_each_pair's_order": {"agree": 2, "disagree": 1}, "mean_difference": 0.267, "mean_absolute_difference_as_percent_of_the_mean_size": 16.8, "mean_absolute_difference_in_changes_between_members_as_percent_of_their_mean_size": 36.6}, "B2GP-PLYP-D3(BJ) against ωB97M-V": {"on_each_member's_sign": {"agree": 3, "disagree": 0}, "on_each_pair's_order": {"agree": 3, "disagree": 0}, "mean_difference": 0.153, "mean_absolute_difference_as_percent_of_the_mean_size": 9.7, "mean_absolute_difference_in_changes_between_members_as_percent_of_their_mean_size": 6.4}, "CCSD(T) against ωB97M-V": {"on_each_member's_sign": {"agree": 3, "disagree": 0}, "on_each_pair's_order": {"agree": 3, "disagree": 0}, "mean_difference": 0.02, "mean_absolute_difference_as_percent_of_the_mean_size": 2.5, "mean_absolute_difference_in_changes_between_members_as_percent_of_their_mean_size": 6.4}}}, {"quantity": "the threshold at 0 K of dissociative ionisation, in eV", "methods_and_checks": ["A threshold is the least energy that an electron has to bring for the parts at rest, with no barrier or resonance calculated, and a negative one means that the step gives out energy. Single points in PySCF, in a triple-zeta basis with diffuse functions (quadruple zeta for CCSD(T)), on ωB97X-D3(BJ) structures, with a shared spin–orbit shift and, unless the value is vertical, zero-point energy. A member may never have been made. Each ion has the lowest form that any start reached. Other isomers weren't searched for, and may lie lower. The check that follows covers only the members that are marked as within it. On 16 measured thresholds of dissociative ionisation (of halomethanes, three hydrides and three carbonyls), ωB97M-V is off by a mean of 0.25 eV (2.1%), which passes the limit of 3% that was set beforehand, as do its trends."], "members": [{"member": "e⁻ + WH2Cl → WHCl⁺ + H + 2 e⁻ (X = H)", "ωB97M-V": 11.16, "PBE0-D3(BJ)": 11.07, "r²SCAN-D4": 11.13, "B2GP-PLYP-D3(BJ)": 11.04, "CCSD(T)": 11.11}, {"member": "e⁻ + WF2Cl → WFCl⁺ + F + 2 e⁻ (X = F)", "ωB97M-V": 13.84, "PBE0-D3(BJ)": 13.72, "r²SCAN-D4": 13.81, "B2GP-PLYP-D3(BJ)": 13.75, "CCSD(T)": 13.73}, {"member": "e⁻ + WClBr2 → WClBr⁺ + Br + 2 e⁻ (X = Br)", "ωB97M-V": 11.72, "PBE0-D3(BJ)": 11.75, "r²SCAN-D4": 11.73, "B2GP-PLYP-D3(BJ)": 11.75, "CCSD(T)": 11.65}], "agreement": {"margin": 0.05, "all methods": {"on_each_member's_sign": {"agree": 3, "disagree": 0}, "on_each_pair's_order": {"agree": 3, "disagree": 0}}, "PBE0-D3(BJ) against ωB97M-V": {"on_each_member's_sign": {"agree": 3, "disagree": 0}, "on_each_pair's_order": {"agree": 3, "disagree": 0}, "mean_difference": -0.06, "mean_absolute_difference_as_percent_of_the_mean_size": 0.7, "mean_absolute_difference_in_changes_between_members_as_percent_of_their_mean_size": 5.6}, "r²SCAN-D4 against ωB97M-V": {"on_each_member's_sign": {"agree": 3, "disagree": 0}, "on_each_pair's_order": {"agree": 3, "disagree": 0}, "mean_difference": -0.0167, "mean_absolute_difference_as_percent_of_the_mean_size": 0.2, "mean_absolute_difference_in_changes_between_members_as_percent_of_their_mean_size": 1.5}, "B2GP-PLYP-D3(BJ) against ωB97M-V": {"on_each_member's_sign": {"agree": 3, "disagree": 0}, "on_each_pair's_order": {"agree": 3, "disagree": 0}, "mean_difference": -0.06, "mean_absolute_difference_as_percent_of_the_mean_size": 0.7, "mean_absolute_difference_in_changes_between_members_as_percent_of_their_mean_size": 5.6}, "CCSD(T) against ωB97M-V": {"on_each_member's_sign": {"agree": 3, "disagree": 0}, "on_each_pair's_order": {"agree": 3, "disagree": 0}, "mean_difference": -0.0767, "mean_absolute_difference_as_percent_of_the_mean_size": 0.6, "mean_absolute_difference_in_changes_between_members_as_percent_of_their_mean_size": 2.2}}}, {"quantity": "the threshold at 0 K of dissociative attachment, with the electron on what remains, in eV", "methods_and_checks": ["A threshold is the least energy that an electron has to bring for the parts at rest, with no barrier or resonance calculated, and a negative one means that the step gives out energy. Single points in PySCF, in a triple-zeta basis with diffuse functions (quadruple zeta for CCSD(T)), on ωB97X-D3(BJ) structures, with a shared spin–orbit shift and, unless the value is vertical, zero-point energy. A member may never have been made. Each ion has the lowest form that any start reached. Other isomers weren't searched for, and may lie lower. Thresholds of attachment aren't checked against measurements."], "members": [{"member": "e⁻ + WH2Cl → WHCl⁻ + H (X = H)", "ωB97M-V": 1.62, "PBE0-D3(BJ)": 1.44, "r²SCAN-D4": 1.56, "B2GP-PLYP-D3(BJ)": 1.6, "CCSD(T)": 1.47}, {"member": "e⁻ + WF2Cl → WFCl⁻ + F (X = F)", "note": "The methods disagree on the spin of WFCl⁻: the sextet is lower in r²SCAN-D4, by up to 0.02 eV. The relaxed WFCl⁻ is taken as the quartet in every method.", "ωB97M-V": 3.82, "PBE0-D3(BJ)": 4.04, "r²SCAN-D4": 4.35, "B2GP-PLYP-D3(BJ)": 3.92, "CCSD(T)": 3.81}, {"member": "e⁻ + WClBr2 → WClBr⁻ + Br (X = Br)", "note": "The quartet of WClBr⁻ lies too close to its sextet to be sure of its spin.", "ωB97M-V": 1.85, "PBE0-D3(BJ)": 1.88, "r²SCAN-D4": 2.01, "B2GP-PLYP-D3(BJ)": 2.07, "CCSD(T)": 1.77}], "agreement": {"margin": 0.05, "all methods": {"on_each_member's_sign": {"agree": 3, "disagree": 0}, "on_each_pair's_order": {"agree": 3, "disagree": 0}}, "PBE0-D3(BJ) against ωB97M-V": {"on_each_member's_sign": {"agree": 3, "disagree": 0}, "on_each_pair's_order": {"agree": 3, "disagree": 0}, "mean_difference": 0.0233, "mean_absolute_difference_as_percent_of_the_mean_size": 5.9, "mean_absolute_difference_in_changes_between_members_as_percent_of_their_mean_size": 18.2}, "r²SCAN-D4 against ωB97M-V": {"on_each_member's_sign": {"agree": 3, "disagree": 0}, "on_each_pair's_order": {"agree": 3, "disagree": 0}, "mean_difference": 0.21, "mean_absolute_difference_as_percent_of_the_mean_size": 10.3, "mean_absolute_difference_in_changes_between_members_as_percent_of_their_mean_size": 26.8}, "B2GP-PLYP-D3(BJ) against ωB97M-V": {"on_each_member's_sign": {"agree": 3, "disagree": 0}, "on_each_pair's_order": {"agree": 3, "disagree": 0}, "mean_difference": 0.1, "mean_absolute_difference_as_percent_of_the_mean_size": 4.7, "mean_absolute_difference_in_changes_between_members_as_percent_of_their_mean_size": 10.9}, "CCSD(T) against ωB97M-V": {"on_each_member's_sign": {"agree": 3, "disagree": 0}, "on_each_pair's_order": {"agree": 3, "disagree": 0}, "mean_difference": -0.08, "mean_absolute_difference_as_percent_of_the_mean_size": 3.3, "mean_absolute_difference_in_changes_between_members_as_percent_of_their_mean_size": 6.4}}}]}